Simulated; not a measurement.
{"film": "amorphous In–Zn oxide (In:Zn = 2:1)", "defect": "an oxygen vacancy", "series": "Oxygen vacancies in amorphous In–Zn oxide (In:Zn = 2:1), from site to site", "method": "Plane-wave PAW DFT in our DFT code, at the one k-point (¼, ¼, ¼) and at the film's own fixed lattice. r²SCAN found the structures, with the middle of a smooth cutoff at 330 eV in the searches and then at 540 eV. HSE06, DD-PBE0 and HISS are single points at those structures, at 510 eV. DD-PBE0 has 1/ε∞ = 0.246 of exact exchange, by the film's calculated ε∞, and HISS is a double range-separated hybrid. An even number of electrons was relaxed without spin, and then tested for a lower magnetic state in r²SCAN, but in the hybrids only at saddles with a narrow gap. \"HSE06, relaxed\" is no single point, but has each structure converged again in HSE06. At each charge DFT relaxed starting structures about the site, and for a full shell that stayed there a learned potential proposed more. The lowest form at the site was taken, which needn't be the lowest in the cell. Where hops were searched, it then settled, step by step, into any lower minimum that it reaches with its electrons kept, either over less than 0.2 eV or, if that minimum is no hop away, by a way no higher than its lowest hop. Values are for the settled form unless they say otherwise. A vacancy lies at that O site of the perfect film which is left over when all O are matched to those by the least movement, so it can move while trapped electrons stay on some of the same metals. An ionised one often settles at another site, and its main level then includes that move. Annealing, which wasn't done, would let an ionised one find lower sites and the glass close up further about it, and so raise its levels. A formation energy has the Fermi level at the conduction edge, counts O from ½O₂ and H from ½H₂ at rest, and has Kumagai and Oba's correction for a charge's images. A level (q/q′) is the Fermi level at which those charges tie. Levels are counted from the same method's conduction edge in the perfect cell, with its atoms at rest, so a negative one is in the gap and a positive one in the band. That edge is at Γ, from a 2×2×2 mesh. Electrons that spread over more than a quarter of the atoms are the band's, and give no value. Atoms' shares and charges, lengths and harmonic wavenumbers are r²SCAN's. A free energy adds the ideal gas and three modes for each atom that comes or goes, and no other change in the film's vibrations or edges. To see whether the glass itself had relaxed, each full shell's form was undone, with any missing O put back in the best of up to 25 holes. A form one hop away wasn't, and may include such a gain. It's the end of one of the lowest few hops, and others may end lower. In, Ga and Zn count as bonded to O within 2.65, 2.35 and 2.5 Å, and to H within 2.45, 2.2 and 2.25. A bond to O is broken or made if it passes that by 0.15 Å on both sides. Coordinates are in Å from the O, the vacant site, the H or the middle of two H.", "film's_making": "The film is modelled by 8 cubic, periodic and stoichiometric cells of 168 atoms, with no surface and no hydrogen of their own. A learned potential cooled each from a melt, at 30 K/ps from 1,900 to 700 K, at no pressure. Most compositions were cooled more slowly, but those like this one then tend to crystallise. r²SCAN relaxed the cells to zero pressure, though a cube keeps a shear stress of about 1 GPa, and aged them: it put a vacancy (neutral, and +2) or a proton at each O, or a hydride beside each metal atom, relaxed, undid that and relaxed again, and kept any form that was over 0.04 eV lower with no O–O or metal–metal bond. A wider search can still find lower ones. A sputtered or ALD film isn't made so, and its structure may differ.", "known_errors": "At 34 sites r²SCAN's search was repeated with twice the effort and another seed. Of their 60 forms, 49 kept their energy within 0.05 eV. Seven came out lower, by up to 0.4 eV (about 30% of r²SCAN's gap), and four higher, by up to 0.75. Forms in five compositions were relaxed again in cells eight times as large, in r²SCAN at the lower cutoff and with no new search. Some bare vacancies then gave their electrons to the band, and fell by 0.4 to 1.5 eV (30% of r²SCAN's gap or more), so the small cell can hold forms that a film wouldn't. They were all three neutral ones whose filled level lay within 0.3 eV of the conduction edge, three of 13 from there to 0.7, and seven of nine at +1 within 0.6, but none of 13 deeper forms. With electrons kept at the defect, 39 levels moved by 0.05 eV (root mean square; 4% of that gap), and 81 formation energies by 0.06, but 20 others, in which more than five atoms move over 0.5 Å, by 0.18 (15%). At the same structures, 16 r²SCAN levels differed in VASP by 0.04 eV, and 40 formation energies by 0.07 (root mean squares; 3 and 5% of the gap). From each method's conduction edge, 29 levels lay on average 0.57 eV higher in r²SCAN than in the RPA with G₀W₀'s edge, and 0.40 higher in HSE06 (19 and 14% of G₀W₀'s gap). DD-PBE0's and HISS's differed from the RPA's by 2 and 5% of it (root mean squares), though their gaps are 17% wider. Where the ionised vacancy barely stays at its site, how far it settles depends on the search. ", "lab_check": "We found no measured thermodynamic level or formation energy of this defect in an amorphous film, so those and their trends with composition are unchecked. In crystalline ZnO, each method makes the vacancy deep, with no stable +1 charge, as is observed. Its filled level's depth there was 32% (1.0 eV) less than its absorption peak's energy in HSE06, which misses our bar of 0.8 eV, and 9 to 11% less in DD-PBE0 and HISS. With no bar set, 53 neutral vacancies' filled levels in amorphous InGaZnO₄ were compared with the mean optical depths of states in two sorts of transistor, which were put down to vacancies only by comparison with DFT. On average HSE06's were 17 and 31% too shallow, DD-PBE0's 36 and 13% too deep, and HISS's within 15%. HSE06's gap of amorphous InGaZnO₄ is 21% under measured ones, and DD-PBE0's and HISS's are 8 to 9% over.", "cell": {"atoms": "In48 Zn24 O96", "side_Å": 13.01, "film's_density_g/cm³": 6.48}, "site": "cell 6, site 154 (In3), an O that was chosen at random, apart from its cell's others", "that_O_in_the_perfect_film": {"its_metals_(and_how_many_O_each_has)": "In at 2.04 Å (5 O), In at 2.10 Å (4 O), In at 2.15 Å (6 O)", "Bader_charge_e": -1.25, "electron's_potential_energy_over_the_mean_at_O_eV": -0.02, "atoms_within_3.5_Å_xyz": "O 0.00 0.00 0.00; In 0.49 -0.82 -1.81; In 1.07 -0.08 1.80; In -1.22 1.72 -0.42; O -0.54 2.33 1.54; O -2.69 0.52 0.85; O 2.32 1.05 -1.51; O -0.87 -2.52 1.49; O -1.25 -2.01 -2.01; O 2.78 -1.14 1.33; O -2.10 1.06 -2.38; In -2.63 -1.51 1.62; O -0.12 3.10 -1.56; O 0.38 0.37 -3.45"}, "cell's_gap_eV": {"r²SCAN": 0.78, "HSE06": 1.84, "DD-PBE0": 2.48, "HISS": 2.74, "HSE06, relaxed": 1.9}, "calculated_static_permittivity_in_the_correction": 14.2, "charges": [{"charge": "+2", "starting_structures": "27, of which 3 went to another place or bonding", "film's_change": {"furthest_move": "In by 1.82 Å", "move_over_0.5_Å": "1 In and 1 O", "bonds_broken": "1 In–O and 1 Zn–O", "bonds_made": "2 In–O and 1 Zn–O"}, "atoms_within_3.5_Å_xyz": "In 0.65 -0.62 -1.82; O -1.08 -1.53 -1.42; In -1.40 1.97 -0.55; O 2.11 0.90 -1.40; O -2.61 0.53 0.65; O -0.57 2.37 1.38; O -0.96 -2.59 1.53; O 2.87 -1.13 1.37; In -2.66 -1.50 1.53; O -2.12 1.17 -2.45; In -0.82 -3.37 -0.39", "formation_energy_eV": {"r²SCAN": 2.13, "HSE06": 2.22, "DD-PBE0": 2.81, "HISS": 3.25, "HSE06, relaxed": 2.28}, "of_which_the_images'_correction_in_r²SCAN_eV": 0.31, "a_lower_form_one_hop_away": {"hop": "the vacancy moves", "barrier_in_r²SCAN_eV": 0.76, "formation_energy_eV": {"r²SCAN": 1.87, "HSE06": 2.03, "DD-PBE0": 2.62, "HISS": 3.14}}}, {"charge": "+1", "starting_structures": "4, of which 1 gave electrons to the conduction band", "trapped_electrons": {"of_the_highest_filled_level": "In with 4 O has 26% (and gains 0.40 e), In with 5 O has 10% (and gains 0.19 e)", "closest_of_those_metals": "In–In at 3.17 Å, against 3.36 in the perfect film"}, "film's_change": {"furthest_move": "In by 1.85 Å", "move_over_0.5_Å": "1 In", "bonds_made": "2 In–O"}, "trapped_electrons'_Kohn–Sham_level_eV": {"r²SCAN": -0.29, "HSE06": -0.76, "DD-PBE0": -1.37, "HISS": -1.29, "HSE06, relaxed": -0.79}, "formation_energy_eV": {"r²SCAN": 2.45, "HSE06": 2.5, "DD-PBE0": 2.8, "HISS": 3.28, "HSE06, relaxed": 2.53}, "of_which_the_images'_correction_in_r²SCAN_eV": 0.09}, {"charge": "0", "starting_structures": "26", "trapped_electrons": {"of_the_highest_filled_level": "In with 4 O has 24% (and gains 0.68 e), In with 5 O has 11% (and gains 0.34 e)", "closest_of_those_metals": "In–In at 2.87 Å, against 3.36 in the perfect film"}, "film's_change": {"furthest_move": "In by 1.85 Å", "move_over_0.5_Å": "1 In", "bonds_broken": "1 In–O", "bonds_made": "2 In–O"}, "atoms_within_3.5_Å_xyz": "In 0.32 -0.56 -1.58; In -1.18 1.65 -0.52; O -2.64 0.49 0.79; O -0.55 2.35 1.42; O 2.26 1.08 -1.46; O -0.90 -2.52 1.43; O -1.30 -2.02 -2.04; O 1.97 -1.91 -1.93; O 2.89 -1.17 1.46; In -2.66 -1.52 1.57", "trapped_electrons'_Kohn–Sham_level_eV": {"r²SCAN": -0.15, "HSE06": -0.6, "DD-PBE0": -1.21, "HISS": -1.01, "HSE06, relaxed": -0.79}, "formation_energy_eV": {"r²SCAN": 2.55, "HSE06": 2.35, "DD-PBE0": 2.37, "HISS": 2.78, "HSE06, relaxed": 2.34}}], "level_(+2/0)_from_the_conduction_edge_eV": {"r²SCAN": 0.21, "HSE06": 0.06, "DD-PBE0": -0.22, "HISS": -0.24, "HSE06, relaxed": 0.03}, "that_level_with_the_lower_forms_one_hop_away_eV": {"r²SCAN": 0.34, "HSE06": 0.16, "DD-PBE0": -0.13, "HISS": -0.18}, "stable_charge_at_the_conduction_edge,_before_any_hop": {"r²SCAN": "+2", "HSE06": "+2", "DD-PBE0": "0", "HISS": "0", "HSE06, relaxed": "+2"}, "those_methods_agree_on_it": false, "levels_with_every_charge_at_the_chosen_site_eV": {"(+2/+1)": {"r²SCAN": 0.32, "HSE06": 0.28, "DD-PBE0": -0.01, "HISS": 0.03, "HSE06, relaxed": 0.25}, "(+1/0)": {"r²SCAN": 0.09, "HSE06": -0.15, "DD-PBE0": -0.44, "HISS": -0.51, "HSE06, relaxed": -0.19}}, "correlation_energy_U_there,_the_second_electron's_level_less_the_first's_eV": {"r²SCAN": -0.23, "HSE06": -0.43, "DD-PBE0": -0.43, "HISS": -0.53, "HSE06, relaxed": -0.44}, "notes": ["At charge +1, in r²SCAN, the highest filled level lies over the conduction edge or within 0.6 eV of it, so in a larger cell the band may take its electrons.", "At charge 0, in r²SCAN, the highest filled level lies over the conduction edge or within 0.3 eV of it, so in a larger cell the band may take its electrons."], "note_on_the_runs": "A run of rough relaxations has up to four, with the time of all and the steps of the longest.", "run_times": ["rough r²SCAN relaxations of a search, in our DFT code, 18 runs (167 to 168 atoms): 49 to 504 s each on 4 vCPUs (AMD EPYC).", "relaxations with a learned potential, and not DFT, 2 runs (167 atoms): 7 to 8 s each on one shared H100.", "rough r²SCAN relaxations of a search, in our DFT code, 15 runs (167 to 168 atoms): 64 to 2,071 s each on 8 vCPUs (AMD EPYC, Intel Xeon).", "r²SCAN relaxation and single point, in our DFT code, 4 runs (167 to 168 atoms): 157 to 428 s each on 8 vCPUs (AMD EPYC, Intel Xeon).", "single points in HSE06, DD-PBE0, HISS, with the search for lower states, in our DFT code (167 atoms): 47 s on one H100.", "HSE06 relaxation and single point, in our DFT code, 4 runs (167 to 168 atoms): 20 to 75 s each on one H200.", "single points in HSE06, DD-PBE0, HISS, with the search for lower states, in our DFT code, 3 runs (167 to 168 atoms): 42 to 128 s each on one H200.", "the molecule O₂ in each method, in our DFT code (2 atoms): 246 s on 8 vCPUs (AMD EPYC).", "r²SCAN force constants by finite differences, in our DFT code (168 atoms): 197 s on 8 vCPUs (AMD EPYC).", "single points in r²SCAN, HSE06, DD-PBE0, HISS, with the search for lower states, in our DFT code (168 atoms): 130 s on one H200.", "single points in HSE06, with the search for lower states, in our DFT code (168 atoms): 42 s on one H100."]}